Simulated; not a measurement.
{"formula": "NaLiMnO3", "space_group": "C2/m", "property": "effective masses", "method": {"name": "r²SCAN+U without spin–orbit coupling or phonons, as the bare bands' conductivity masses, averaged over each edge's carriers at 300 K", "program": "The DFT code and BoltzTraP2 26.3.1"}, "notes": ["A carrier's mass is the harmonic mean over directions.", "The distance to the next band is the least at one k-point, among the states within 0.1 eV of the edge.", "A density-of-states mass is that of one band with both spins which would hold as many carriers.", "The moments are held in their order, which a real crystal may have lost at 300 K. Another order, even of nearly the same energy, can halve or double a heavy mass.", "These masses can depend strongly on the U, and with the same U two codes differed by a quarter in one of our tests. Real carriers in such a crystal may hop as small polarons, which are left out.", "Coordinates of k are in the reciprocal axes of the conventional cell.", "The remaining notes are on the crystal's structure and ground state.", "In our tests on oxides, the gap in r²SCAN with a U missed measured ones by 0.5 eV on average, and was about as often too wide as too narrow.", "r²SCAN+U can choose the wrong magnetic order, or give one to a crystal that really has none."], "caution": "Some of these results are doubtful; see the notes after them.", "values": {"electron_mass_mₑ": 2.0, "electron_masses_by_direction_mₑ": {"along b": 1.6, "at 10° from the normal to the ab plane": 1.7, "at 10° from a": 3.1}, "electron_density_of_states_mass_mₑ": 1.9, "effective_density_of_conduction_states_at_300_K_per_cm3": 6.5e+19, "conduction_bottom_at": "near k = (0.73, 0, −0.32)", "distance_to_the_next_conduction_band_of_its_spin_eV": 0.24, "distance_to_the_conduction_bottom_of_the_other_spin_eV": 0.85, "hole_mass_mₑ": 5.7, "hole_masses_by_direction_mₑ": {"at 3° from a": 4.3, "along b": 4.9, "at 3° from the normal to the ab plane": 10}, "hole_density_of_states_mass_mₑ": 5.7, "effective_density_of_valence_states_at_300_K_per_cm3": 3.4e+20, "valence_top_at": "zone-boundary point k = (0.5, 0.5, 0)", "distance_to_the_next_valence_band_of_its_spin_eV": 0.13, "distance_to_the_valence_top_of_the_other_spin_eV": 0.36}, "structure": {"cell": {"a": 5.058, "b": 8.668, "c": 5.32, "beta": 106.86}, "sites": [["Na", "4g", 0, 0.3424, 0], ["Li", "2a", 0, 0, 0], ["Li", "2d", 0, 0.5, 0.5], ["Mn", "4h", 0, 0.1673, 0.5], ["O", "4i", 0.1928, 0, 0.7133], ["O", "8j", 0.2422, 0.3239, 0.7007]], "relaxed_in": "r²SCAN+U (U = 1.7 eV on Mn)", "starting_structure": "a calculated one, made by putting other elements into a structure from the Materials Project or the Crystallography Open Database and relaxing it with the learned potential PET-OMat"}, "ground_state": {"method": "r²SCAN+U", "program": "dft", "energy_above_hull_meV_per_atom": 15, "magnetic_order": "ferromagnetic", "kind_of_order_is_decided_in_this_method": false}, "notes_on_the_results": {"notes": ["HSE06 puts the valence top at Γ, so the holes' masses may differ from these.", "The remaining notes are on the crystal's structure and ground state.", "The magnetic order is undecided, since the lowest states are too close to rank with confidence.", "The gap depends on the order: in r²SCAN+U and on the same k-points, another state, with opposed spins and no net moment, has a gap that is 0.26 eV wider."], "on_the_method": {"known_error": "We have no test on magnets or on bands as narrow as its holes', whose masses depend strongly on the functional and the U, and whose real carriers often hop as small polarons."}}, "run_times": {"this_property": ["r²SCAN+U single point with band energies, 6 runs (12 atoms, 8×8×8 k-mesh, spin-polarised): from 11 s (bands at 18 k-points) to 20 s (bands at 320 k-points) on 16 vCPUs (AMD EPYC), summing to 88 s.", "BoltzTraP2, band interpolation and Boltzmann transport (12 atoms, 9 bands, 419 irreducible k-points): 14 s on 4 vCPUs (Intel Xeon).", "Together these used 24 vCPU-minutes."]}}